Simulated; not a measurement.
{"material": "amorphous Al₀.₉Hf₀.₁O₁.₅₅ on monolayer WS₂", "family": "amorphous insulators on monolayer channels", "design": {"channel": "WS2", "host": "Al", "guest": "Hf", "share": 0.1, "nitrogen": 0}, "what": "one periodic stack of amorphous Al₀.₉Hf₀.₁O₁.₅₅ and monolayer WS₂, with two interfaces", "formula": "Al46Hf5W12H8O83S24", "method": "A stack is periodic, with one perfect trigonal prismatic sheet of 12 formula units between the two faces of a film of the insulator. The film was melted and quenched alone by the learned potential PET-MAD, with every mass set to 25 u, and four hydrogens on each face, which extra anions balance (two H₂O in an oxide). Restraints kept it within 21 Å, the anions apart, and each hydrogen on an anion near its face. That potential, with D3's dispersion, laid the sheet on the film and set the stack's height. Then r²SCAN+rVV10 relaxed its atoms for up to about eight steps at Γ, and r²SCAN at one other k-point lined up the sheet and the film's middle by the potentials at their atoms. The insulator's edges are medians over 6 cells of the glass alone, which PET-MAD quenched and r²SCAN relaxed. They are from PBE0 with 1/ε∞ of exact exchange, in one snapshot of PET-MAD's zero-point and 300 K vibrations. The sheet is cut from the 2H crystal, as r²SCAN+rVV10 relaxes that. Its edges are the free sheet's in HSE06, each moved as spin–orbit coupling moves r²SCAN's. The code is our DFT code, but for the crystal, the spin–orbit shifts and the glass's ε∞, which are VASP's.", "check_against_measurements": {"summary": "This method failed its check, against 20 barriers for holes by photoemission on MoS₂ and WS₂ of one or more layers. A change of insulator was 1.31 eV off (root mean square), where 0.5 was allowed and predicting no change gives 1.28. The values were 1.0 eV off, and the worst, one each of TiO₂ and ZnO, 2.5 eV. Three changes of channel on silica were 0.95 eV off, against 0.57. Six conduction edges by internal photoemission were from 0.4 eV too low to 1.4 eV too high. These figures are from before hydrogen was tethered to the anions in the melt. The channel's gap, which the barrier for electrons subtracts, is unchecked, as are the density, the permittivity and the bonds.", "properties": {}}, "caveats": ["The barriers rest on the dipoles of the film's faces, which the potential and the assumed amount of hydrogen set, and the standard errors leave that out. The potential feels no long-range field, and nothing keeps a film unpolarised. So a stack's barriers are for the film's middle, between faces whose own can differ by 2 eV. An insulator that is grown on a sheet may meet it quite differently, and its screening of the sheet's gap isn't included.", "A stack has a gap if r²SCAN gives it over 0.3 eV at its one k-point. The others are averaged in, and the mean is unsound if they are the majority.", "By our own rule, a cell is partly crystallised if its cations' strongest Bragg peak is over half a perfect crystal's. Glassy ones have 0.15 to 0.4 of it, and some lie between.", "The hybrid's gaps of these glasses can miss those of real films by about 2 eV either way. Silica's is 9.9 eV against a measured 8.9 (Afanas'ev and Stesmans, 2000).", "The quick quench leaves defects in some films, such as molecules of water, or silicon with under four anions."], "against_photoemission": "This very pair wasn't compared. In the check's Al₂O₃ on monolayer WS₂, the barrier for holes is 0.32 eV above one group's measured value. This design may miss by another amount.", "this_stack": {"electron_barrier_ev": 1.874, "hole_barrier_ev": 3.143, "r2scan_gap_at_one_k_point_ev": 2.456}, "mean_of_all_stacks": {"electron_barrier_ev": 1.813, "hole_barrier_ev": 3.204, "percent_with_a_gap": 100.0}, "partly_crystallised": false, "strongest_bragg_peak_of_the_cations": 0.182, "closest_pair_across_without_hydrogen": {"atoms": "S–O", "angstrom": 2.84}, "hydrogens_on_no_anion": 0, "oxygens_with_two_or_more_hydrogens": 1, "quench_ps": 13.8, "structure_from_learned_potential": {"lattice_angstrom": [[10.97, 0.0, 0.0], [-5.485, 9.5, 0.0], [0.0, 0.0, 24.067]], "sites_fractional": [["W", 0.1703, 0.685, 0.0704], ["S", 0.8363, 0.3511, 0.0052], ["S", 0.838, 0.3523, 0.1356], ["W", 0.3386, 0.0192, 0.0714], ["S", 0.0038, 0.6856, 0.0054], ["S", 0.0034, 0.6841, 0.1351], ["W", 0.1701, 0.1874, 0.0704], ["S", 0.8375, 0.8521, 0.0057], ["S", 0.8372, 0.8528, 0.1359], ["W", 0.3375, 0.519, 0.0707], ["S", 0.0032, 0.1845, 0.0053], ["S", 0.0032, 0.1859, 0.1354], ["W", 0.5041, 0.8519, 0.0704], ["S", 0.1711, 0.5191, 0.0053], ["S", 0.1702, 0.5189, 0.1354], ["W", 0.5042, 0.3522, 0.0712], ["S", 0.1706, 0.0181, 0.0078], ["S", 0.17, 0.0217, 0.134], ["W", 0.6707, 0.6854, 0.0708], ["S", 0.3381, 0.3521, 0.0059], ["S", 0.3365, 0.3526, 0.1358], ["W", 0.837, 0.0186, 0.0706], ["S", 0.5045, 0.6853, 0.0058], ["S", 0.5039, 0.6857, 0.1358], ["W", 0.6705, 0.1855, 0.0709], ["S", 0.3372, 0.853, 0.0059], ["S", 0.3372, 0.8512, 0.1353], ["W", 0.8371, 0.5177, 0.0703], ["S", 0.5038, 0.186, 0.0068], ["S", 0.504, 0.1854, 0.1365], ["W", 0.0022, 0.8504, 0.0708], ["S", 0.6703, 0.5182, 0.0058], ["S", 0.672, 0.5194, 0.1356], ["W", 0.0035, 0.352, 0.0701], ["S", 0.6706, 0.0189, 0.0056], ["S", 0.6704, 0.0183, 0.1356], ["O", 0.7486, 0.2116, 0.8524], ["Al", 0.565, 0.1141, 0.8372], ["Al", 0.8603, 0.1798, 0.311], ["Al", 0.7601, 0.7055, 0.5941], ["O", 0.7224, 0.2395, 0.6953], ["O", 0.8625, 0.4415, 0.6059], ["O", 0.3669, 0.3562, 0.6004], ["Al", 0.1386, 0.8958, 0.5969], ["O", 0.746, 0.0108, 0.451], ["O", 0.5751, 0.7289, 0.4441], ["Al", 0.2405, 0.1742, 0.5683], ["O", 0.9306, 0.3801, 0.7551], ["O", 0.9669, 0.9522, 0.4403], ["Al", 0.4177, 0.3548, 0.6698], ["O", 0.0233, 0.8696, 0.3351], ["Al", 0.2058, 0.4021, 0.5038], ["Al", 0.3404, 0.9081, 0.4622], ["Al", 0.4121, 0.477, 0.304], ["O", 0.5388, 0.8383, 0.3066], ["O", 0.0265, 0.5224, 0.8778], ["Al", 0.6246, 0.1911, 0.3922], ["O", 0.9838, 0.7857, 0.8535], ["Al", 0.9131, 0.4727, 0.3258], ["Al", 0.9826, 0.1618, 0.5844], ["Al", 0.8451, 0.724, 0.3317], ["O", 0.8844, 0.9863, 0.8441], ["O", 0.2991, 0.2071, 0.709], ["O", 0.3746, 0.7198, 0.6325], ["Al", 0.9842, 0.6371, 0.8371], ["O", 0.9405, 0.3535, 0.2922], ["O", 0.3799, 0.8226, 0.7417], ["O", 0.3608, 0.6956, 0.3851], ["O", 0.01, 0.5601, 0.3898], ["O", 0.25, 0.4852, 0.7818], ["O", 0.7493, 0.7186, 0.6724], ["Hf", 0.8147, 0.4885, 0.4353], ["O", 0.4441, 0.5198, 0.6906], ["Al", 0.8816, 0.22, 0.712], ["O", 0.7671, 0.8907, 0.36], ["O", 0.5913, 0.7073, 0.586], ["O", 0.2455, 0.7142, 0.4673], ["O", 0.1215, 0.4798, 0.5418], ["O", 0.8834, 0.2282, 0.5331], ["O", 0.5997, 0.9551, 0.6709], ["O", 0.3947, 0.9599, 0.5268], ["Al", 0.5918, 0.9232, 0.7455], ["Al", 0.7579, 0.0507, 0.5211], ["O", 0.6306, 0.9887, 0.5717], ["O", 0.6053, 0.208, 0.5939], ["O", 0.5853, 0.3729, 0.6761], ["Al", 0.616, 0.6314, 0.7219], ["O", 0.216, 0.4082, 0.4281], ["O", 0.3586, 0.0718, 0.3057], ["Al", 0.93, 0.769, 0.6873], ["Al", 0.1259, 0.6362, 0.5197], ["O", 0.5605, 0.7463, 0.7457], ["Al", 0.6854, 0.1229, 0.6353], ["O", 0.0982, 0.1235, 0.6247], ["O", 0.99, 0.2612, 0.8347], ["Al", 0.9509, 0.9163, 0.5132], ["O", 0.8303, 0.4789, 0.8206], ["O", 0.9835, 0.1782, 0.3672], ["Al", 0.215, 0.7128, 0.6389], ["O", 0.1669, 0.8736, 0.2326], ["O", 0.9447, 0.5313, 0.5004], ["O", 0.0106, 0.9364, 0.7282], ["O", 0.4356, 0.0651, 0.8887], ["O", 0.8745, 0.9977, 0.5496], ["Al", 0.0922, 0.7816, 0.2915], ["O", 0.6518, 0.5151, 0.5819], ["O", 0.5218, 0.2199, 0.7904], ["O", 0.4036, 0.2197, 0.5181], ["O", 0.3923, 0.5114, 0.505], ["O", 0.1039, 0.6835, 0.7795], ["O", 0.2474, 0.9849, 0.7842], ["O", 0.7543, 0.3751, 0.3643], ["O", 0.0555, 0.2298, 0.7249], ["O", 0.1496, 0.5684, 0.6841], ["O", 0.4834, 0.237, 0.3951], ["Al", 0.7147, 0.8839, 0.2878], ["O", 0.9192, 0.626, 0.2962], ["Hf", 0.3468, 0.622, 0.7242], ["O", 0.1968, 0.8712, 0.4162], ["O", 0.2993, 0.0655, 0.6084], ["O", 0.739, 0.7351, 0.2773], ["O", 0.1218, 0.977, 0.5343], ["O", 0.5905, 0.9754, 0.8164], ["Hf", 0.0399, 0.9659, 0.8205], ["Al", 0.1672, 0.2717, 0.3776], ["O", 0.9521, 0.8018, 0.6133], ["O", 0.4761, 0.5235, 0.3715], ["Al", 0.5483, 0.8342, 0.6133], ["O", 0.5503, 0.4885, 0.2622], ["Hf", 0.7024, 0.3955, 0.7496], ["Al", 0.1878, 0.6988, 0.3946], ["Al", 0.9269, 0.3973, 0.5504], ["Al", 0.6874, 0.3888, 0.6165], ["O", 0.1641, 0.825, 0.6762], ["Al", 0.8775, 0.0257, 0.4057], ["Al", 0.6961, 0.67, 0.4555], ["O", 0.6291, 0.4873, 0.4666], ["Al", 0.1014, 0.9526, 0.3988], ["O", 0.2058, 0.1345, 0.3962], ["O", 0.3309, 0.5611, 0.275], ["Al", 0.5222, 0.3033, 0.4645], ["O", 0.4886, 0.9943, 0.4177], ["Al", 0.3479, 0.1913, 0.347], ["O", 0.8065, 0.6631, 0.4011], ["Al", 0.2344, 0.8448, 0.7471], ["O", 0.2125, 0.7362, 0.3189], ["O", 0.807, 0.7424, 0.5155], ["O", 0.1534, 0.7432, 0.5763], ["Al", 0.4903, 0.5195, 0.5669], ["Hf", 0.5811, 0.8863, 0.3922], ["Al", 0.3576, 0.7067, 0.3083], ["Al", 0.3402, 0.1677, 0.7766], ["O", 0.887, 0.5922, 0.7088], ["Al", 0.9077, 0.366, 0.8343], ["Al", 0.8046, 0.0845, 0.8248], ["Al", 0.1067, 0.1138, 0.6968], ["Al", 0.4045, 0.5708, 0.4259], ["O", 0.6759, 0.2798, 0.4615], ["Al", 0.1346, 0.3056, 0.7907], ["O", 0.7853, 0.0632, 0.7513], ["O", 0.1863, 0.0428, 0.8921], ["Al", 0.4409, 0.1085, 0.5627], ["O", 0.8766, 0.1784, 0.6379], ["O", 0.1346, 0.2376, 0.5336], ["O", 0.6357, 0.5234, 0.7677], ["Al", 0.0157, 0.5506, 0.7277], ["O", 0.2071, 0.1959, 0.8086], ["O", 0.8221, 0.0481, 0.2627], ["O", 0.2819, 0.3001, 0.3195], ["O", 0.7055, 0.1076, 0.3562], ["H", 0.1213, 0.9142, 0.2117], ["H", 0.3113, 0.0319, 0.2709], ["H", 0.5334, 0.4586, 0.224], ["H", 0.6612, 0.6332, 0.2647], ["H", 0.2164, 0.1412, 0.8972], ["H", 0.4336, 0.0003, 0.9162], ["H", 0.1118, 0.5378, 0.8953], ["H", 0.2776, 0.0407, 0.8896]]}, "structure_after_r2scan": {"lattice_angstrom": [[10.97, 0.0, 0.0], [-5.485, 9.5, 0.0], [0.0, 0.0, 24.067]], "sites_fractional": [["W", 0.1864, 0.7468, 0.0758], ["S", 0.8534, 0.4123, 0.0099], ["S", 0.8532, 0.4147, 0.1407], ["W", 0.3544, 0.0813, 0.0767], ["S", 0.0208, 0.7478, 0.0097], ["S", 0.0168, 0.7436, 0.1395], ["W", 0.1865, 0.2489, 0.0768], ["S", 0.8542, 0.9147, 0.0103], ["S", 0.8535, 0.9136, 0.1408], ["W", 0.3539, 0.5813, 0.0765], ["S", 0.0206, 0.2476, 0.0108], ["S", 0.0189, 0.2476, 0.1418], ["W", 0.5212, 0.9143, 0.0758], ["S", 0.1874, 0.5804, 0.0109], ["S", 0.1863, 0.5809, 0.1415], ["W", 0.52, 0.414, 0.0759], ["S", 0.1881, 0.0832, 0.0125], ["S", 0.1863, 0.0815, 0.1411], ["W", 0.6873, 0.7477, 0.0753], ["S", 0.3529, 0.4144, 0.0111], ["S", 0.3542, 0.415, 0.1418], ["W", 0.8539, 0.081, 0.076], ["S", 0.5198, 0.7471, 0.0106], ["S", 0.5219, 0.7484, 0.1414], ["W", 0.6869, 0.2473, 0.0757], ["S", 0.3536, 0.9144, 0.0114], ["S", 0.3546, 0.9132, 0.141], ["W", 0.8528, 0.5795, 0.0742], ["S", 0.5197, 0.2472, 0.0109], ["S", 0.5213, 0.2482, 0.1415], ["W", 0.0197, 0.9134, 0.0756], ["S", 0.6854, 0.5801, 0.0098], ["S", 0.6887, 0.5814, 0.14], ["W", 0.02, 0.4139, 0.076], ["S", 0.6874, 0.0807, 0.0104], ["S", 0.6874, 0.0811, 0.1411], ["O", 0.7417, 0.1955, 0.8507], ["Al", 0.5581, 0.0974, 0.8365], ["Al", 0.8587, 0.1672, 0.3098], ["Al", 0.7545, 0.688, 0.5921], ["O", 0.7154, 0.2224, 0.6937], ["O", 0.8576, 0.4244, 0.6048], ["O", 0.3614, 0.3389, 0.5989], ["Al", 0.1341, 0.8779, 0.5979], ["O", 0.7424, 0.9951, 0.45], ["O", 0.5705, 0.713, 0.4424], ["Al", 0.2344, 0.1555, 0.567], ["O", 0.9251, 0.3642, 0.7526], ["O", 0.9655, 0.9398, 0.4396], ["Al", 0.4098, 0.3357, 0.6685], ["O", 0.0196, 0.8547, 0.3348], ["Al", 0.2012, 0.3848, 0.5021], ["Al", 0.3376, 0.8935, 0.4609], ["Al", 0.4109, 0.4613, 0.3022], ["O", 0.5371, 0.8259, 0.3054], ["O", 0.0287, 0.5086, 0.8722], ["Al", 0.6216, 0.1774, 0.39], ["O", 0.9709, 0.764, 0.8494], ["Al", 0.9105, 0.4596, 0.3234], ["Al", 0.978, 0.1459, 0.5835], ["Al", 0.8427, 0.7085, 0.3303], ["O", 0.8761, 0.9678, 0.8423], ["O", 0.2916, 0.1893, 0.7087], ["O", 0.3716, 0.7011, 0.6309], ["Al", 0.9781, 0.6192, 0.8332], ["O", 0.9392, 0.3405, 0.2906], ["O", 0.3742, 0.8056, 0.7408], ["O", 0.3566, 0.6802, 0.3828], ["O", 0.0074, 0.5467, 0.3873], ["O", 0.241, 0.4671, 0.7812], ["O", 0.7367, 0.6998, 0.6709], ["Hf", 0.8111, 0.4731, 0.4332], ["O", 0.4336, 0.4996, 0.6901], ["Al", 0.8752, 0.2023, 0.711], ["O", 0.7641, 0.8768, 0.359], ["O", 0.5867, 0.6901, 0.5834], ["O", 0.2422, 0.6994, 0.4653], ["O", 0.1175, 0.4637, 0.5398], ["O", 0.8796, 0.2126, 0.5322], ["O", 0.5935, 0.9366, 0.6699], ["O", 0.3923, 0.943, 0.5257], ["Al", 0.5835, 0.9047, 0.7448], ["Al", 0.7539, 0.0352, 0.52], ["O", 0.6275, 0.9723, 0.571], ["O", 0.6006, 0.191, 0.5927], ["O", 0.5782, 0.3556, 0.6745], ["Al", 0.6051, 0.6113, 0.721], ["O", 0.2122, 0.392, 0.4264], ["O", 0.3821, 0.0754, 0.3027], ["Al", 0.9144, 0.7504, 0.6867], ["Al", 0.1228, 0.6205, 0.5176], ["O", 0.5523, 0.7273, 0.7456], ["Al", 0.6794, 0.1046, 0.6341], ["O", 0.0929, 0.1069, 0.6238], ["O", 0.9816, 0.2425, 0.8328], ["Al", 0.9474, 0.9008, 0.5122], ["O", 0.8231, 0.4603, 0.8187], ["O", 0.9809, 0.1635, 0.3658], ["Al", 0.2136, 0.6968, 0.6363], ["O", 0.1693, 0.8883, 0.236], ["O", 0.9413, 0.516, 0.4985], ["O", 0.0024, 0.9175, 0.7265], ["O", 0.4289, 0.053, 0.8878], ["O", 0.8706, 0.9822, 0.5483], ["Al", 0.0913, 0.7719, 0.2895], ["O", 0.6472, 0.498, 0.5805], ["O", 0.5142, 0.2015, 0.7889], ["O", 0.3988, 0.2018, 0.5165], ["O", 0.3878, 0.4945, 0.5033], ["O", 0.0966, 0.6672, 0.7753], ["O", 0.2391, 0.9665, 0.7831], ["O", 0.7516, 0.3617, 0.362], ["O", 0.0489, 0.2107, 0.7244], ["O", 0.1438, 0.5517, 0.6815], ["O", 0.4811, 0.2235, 0.3947], ["Al", 0.7124, 0.8704, 0.2867], ["O", 0.919, 0.6144, 0.2935], ["Hf", 0.3383, 0.6041, 0.7235], ["O", 0.1954, 0.8577, 0.414], ["O", 0.2957, 0.0503, 0.6072], ["O", 0.7368, 0.7216, 0.2762], ["O", 0.1168, 0.9593, 0.5345], ["O", 0.5826, 0.9576, 0.8158], ["Hf", 0.0315, 0.947, 0.8194], ["Al", 0.1648, 0.2565, 0.3752], ["O", 0.9453, 0.7843, 0.6134], ["O", 0.4712, 0.5074, 0.3701], ["Al", 0.5448, 0.817, 0.612], ["O", 0.5529, 0.4688, 0.2647], ["Hf", 0.694, 0.3754, 0.7483], ["Al", 0.1854, 0.685, 0.3921], ["Al", 0.9224, 0.382, 0.5488], ["Al", 0.6824, 0.3713, 0.6154], ["O", 0.169, 0.8137, 0.6726], ["Al", 0.8746, 0.0116, 0.4047], ["Al", 0.692, 0.6542, 0.4541], ["O", 0.6265, 0.4721, 0.4652], ["Al", 0.0985, 0.9384, 0.398], ["O", 0.2044, 0.1195, 0.3933], ["O", 0.3333, 0.5488, 0.2731], ["Al", 0.5199, 0.2881, 0.4638], ["O", 0.486, 0.9799, 0.4164], ["Al", 0.3493, 0.1794, 0.3449], ["O", 0.803, 0.6484, 0.3997], ["Al", 0.2292, 0.8295, 0.7445], ["O", 0.2118, 0.7251, 0.3158], ["O", 0.8039, 0.7268, 0.5139], ["O", 0.1481, 0.7258, 0.5745], ["Al", 0.4851, 0.502, 0.5654], ["Hf", 0.5779, 0.8719, 0.3909], ["Al", 0.3565, 0.6934, 0.3061], ["Al", 0.3323, 0.1493, 0.7763], ["O", 0.8788, 0.5761, 0.7067], ["Al", 0.9017, 0.3488, 0.832], ["Al", 0.796, 0.0664, 0.8239], ["Al", 0.0999, 0.0956, 0.6956], ["Al", 0.4002, 0.5549, 0.4242], ["O", 0.6742, 0.2655, 0.4597], ["Al", 0.1277, 0.2867, 0.7901], ["O", 0.7768, 0.0464, 0.7503], ["O", 0.1721, 0.013, 0.8931], ["Al", 0.4363, 0.0912, 0.5615], ["O", 0.8709, 0.1603, 0.6371], ["O", 0.1299, 0.2205, 0.5322], ["O", 0.6271, 0.5037, 0.7661], ["Al", 0.0078, 0.5335, 0.7239], ["O", 0.1995, 0.1765, 0.8088], ["O", 0.8216, 0.0346, 0.2623], ["O", 0.279, 0.2847, 0.3169], ["O", 0.7043, 0.0946, 0.3551], ["H", 0.1276, 0.943, 0.2243], ["H", 0.3285, 0.0242, 0.2703], ["H", 0.5415, 0.4196, 0.2303], ["H", 0.6631, 0.6209, 0.2629], ["H", 0.1985, 0.1094, 0.9014], ["H", 0.4299, 0.9938, 0.9173], ["H", 0.1231, 0.5284, 0.8797], ["H", 0.2661, 0.0172, 0.8895]]}, "definitions": "The barrier for holes is the channel's valence edge less the insulator's, and that for electrons is the insulator's conduction edge less the channel's. By our own rule, the glass's valence edge passes over one filled level for every 20 anions, which in oxides usually puts it 0.2 to 0.7 eV under the highest, and with nitrogen can put it further. Its conduction edge passes over up to as many empty levels that are spread over fewer than ten atoms.", "run_times": ["r²SCAN and HSE06 on the channel in our DFT code, 2 runs (3 to 12 atoms): 22 to 28 s each on 16 vCPUs (AMD EPYC, Intel Xeon).", "melt, quench and vibrations of the glass with PET-MAD, 6 runs (120 atoms): 1,011 to 3,952 s each on 4 vCPUs (AMD EPYC, Intel Xeon).", "r²SCAN relaxation of the glass in our DFT code, 6 runs (120 atoms): 106 to 282 s each on 16 vCPUs (AMD EPYC, Intel Xeon).", "levels of the glass in our DFT code, once with HSE06 and twice with dielectric-dependent PBE0, 6 runs (120 atoms): 231 to 403 s each on 16 vCPUs (AMD EPYC, Intel Xeon).", "melt and quench of the film with PET-MAD, 16 runs (142 atoms): 1,057 to 2,315 s each on 4 vCPUs (AMD EPYC, Intel Xeon).", "relaxation of the sheet on the film with PET-MAD and D3, 16 runs (178 atoms): 296 to 749 s each on 4 vCPUs (AMD EPYC, Intel Xeon).", "r²SCAN+rVV10 relaxation of the stack in our DFT code, 16 runs (178 atoms): 71 to 181 s each on 16 vCPUs (AMD EPYC, Intel Xeon)."]}